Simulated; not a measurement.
{"formula": "Sr2MoO4", "space_group": "Immm", "property": "magnetic moments under pressure", "method": {"name": "r²SCAN+U (U = 2.7 eV on Mo), from cells of slightly less and more volume with the shape and atoms relaxed, at 0 K", "program": "dft", "known_error": "In our tests of r²SCAN on three strongly magnetic metals, the net moment's fall with pressure was within 12% of the measured one in two of them, but three times too small in YFe₂, and in 29 crystals whose d ln m/d ln V was 1 or more, another meta-GGA found no magnetic order in half, and typically differed by a factor of two in the rest."}, "notes": ["The remaining notes are on the crystal's structure and ground state.", "r²SCAN+U can choose the wrong magnetic order, or give one to a crystal that really has none.", "With a U, an order of the d orbitals can distort a crystal far more than it really does."], "caution": "Some of these results are doubtful; see the notes after them.", "structure": {"cell": {"a": 3.887, "b": 4.014, "c": 12.824}, "sites": [["Sr", "4i", 0, 0, 0.3517], ["Mo", "2a", 0, 0, 0], ["O", "2b", 0, 0.5, 0.5], ["O", "2d", 0.5, 0, 0.5], ["O", "4i", 0, 0, 0.1632]], "relaxed_in": "r²SCAN+U (U = 2.7 eV on Mo)", "starting_structure": "a calculated one from the Materials Project"}, "values": {"log_moment_slope_with_log_volume": null, "hydrostatic_bulk_modulus_GPa": null}, "ground_state": {"method": "r²SCAN+U", "program": "dft", "energy_above_hull_meV_per_atom": 6, "magnetic_order": "antiferromagnetic", "kind_of_order_is_decided_in_this_method": false}, "notes_on_the_results": {"notes": ["Under pressure the cell's shape doesn't follow smoothly, so the numbers that follow may be far off, and don't count as results. With 2% less and more volume (steps of 0.02 in ln V), and the shape and atoms relaxed, in the same magnetic order, the pressure changes by +3.02 and −2.77 GPa, which is a bulk modulus of 145 GPa. Each 1% of volume changes a by 0.27%, b by 0.26% and c by 0.48%. The integral of the spin density's size, which is 0.30 μB per atom, changes by −1.04% when squeezed and by +0.83% when stretched, so d ln m/d ln V is 0.47.", "The remaining notes are on the crystal's structure and ground state.", "The crystal's relaxation began in space group I4/mmm with 7 atoms in the primitive cell, and didn't keep that symmetry.", "The magnetic order is undecided, since the states that were compared may fill their orbitals differently.", "Against the structure on which the magnetic orders were first compared, the lowest one's relaxation strains the crystal by up to 1.8%.", "The crystal comes out as a metal with its U, which suits insulators: a U favours moments, and an order of charges or orbitals that would open a gap can be missed."]}, "run_times": {"this_property": ["r²SCAN+U relaxation in a fixed cell, 7 runs (14 atoms, 480 k-points, spin-polarised): from 1.7 min (5 steps) to 5.8 min (7 steps) on 16 vCPUs, summing to 19 min.", "r²SCAN+U relaxation in a fixed cell, 2 runs (14 atoms, 480 k-points, spin-polarised): 4.6 min (8 steps) and 6.2 min (4 steps) on 32 vCPUs.", "r²SCAN+U relaxation in a fixed cell, with its SCF unconverged, 2 runs (14 atoms, 480 k-points, spin-polarised): 95 s to 1.8 min each on 16 vCPUs (AMD EPYC).", "Together these used 12 vCPU-hours."]}}